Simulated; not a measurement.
{"formula": "CaZr4Ru5", "space_group": "P4/mmm", "property": "orbital make-up of the electronic states", "method": {"name": "r²SCAN, with Löwdin's projections of the states", "program": "our DFT code", "known_error": "In our tests on 61 crystals, our DFT code and VASP agreed within 0.05 eV on a centre and 1 point on a share nine times in ten, but another choice of orbitals often changes a share by 10 to 60% of itself, and typically moves a centre by 0.1 eV, or by 0.3 for an early metal's d and 0.7 for a metal's p."}, "notes": ["Our DFT code projects the states on free atoms' orbitals, made orthogonal by Löwdin's method, and our own script averages over energy, so counts and shares are approximate.", "A shell's centre is the mean energy of the middle 80% of its filled states, over all its element's atoms, and its marks are the means around their 10% and 90% points. Its count includes its share of the bonds, so a formally empty shell has one too.", "Energies are from the Fermi level, and states are counted down to −12 eV, or −17 for Zr 4d. A shell may have gaps between its marks, so its centre is a mean and needn't be a level. Weight in a distant band can pull a mark far out, and the centre too.", "Densities of states are of both spins, and are converged to about 5%, except beside narrow peaks and in dips. Those at the Fermi level are averaged over about 0.1 eV, so beside a steep edge they take in its tail.", "The rest of the states lies in shells that aren't named, such as most elements' outer s, or in no orbital, as between the atoms. Most metals' empty p shells aren't projected on, so their neighbours' counts and shares take in part of that weight.", "The empty d shell of Ca is projected on for the shares, and not for the counts.", "The d shell of Ca is wide enough to take in part of the neighbours' states, so its weight at the Fermi level can be too high."], "structure": {"cell": {"a": 3.272, "c": 16.666}, "sites": [["Ca", "1a", 0, 0, 0], ["Zr", "2g", 0, 0, 0.204], ["Zr", "2g", 0, 0, 0.4016], ["Ru", "1d", 0.5, 0.5, 0.5], ["Ru", "2h", 0.5, 0.5, 0.1206], ["Ru", "2h", 0.5, 0.5, 0.3083]], "relaxed_in": "r²SCAN", "starting_structure": "a calculated one from the Alexandria database"}, "values": {"filled_shells": {"Zr 4d": {"electrons_per_atom": 2.9, "centre_eV": -2.59, "lower_mark_eV": -4.0, "upper_mark_eV": -0.9}, "Ru 4d": {"electrons_per_atom": 7.5, "centre_eV": -2.17, "lower_mark_eV": -3.7, "upper_mark_eV": -0.9}}, "states_at_the_fermi_level_per_eV_per_atom": 0.33, "mean_states_per_eV_per_atom_in_ranges_from_the_fermi_level": {"−1.5 to 0 eV": 1.03, "−0.3 to 0 eV": 0.4, "0 to 0.3 eV": 0.31, "0 to 1.5 eV": 0.54}, "shares_at_the_fermi_level_percent": {"Ru 4d": 41, "Zr 4d": 23, "Ca 3d": 8, "the rest": 27}, "states_at_the_fermi_level_per_eV_per_atom_of_its_element": {"Ca 3d": 0.27, "Zr 4d": 0.19, "Ru 4d": 0.27}}, "ground_state": {"method": "r²SCAN", "program": "our DFT code", "energy_above_hull_meV_per_atom": 31, "magnetic_order": "none"}, "notes_on_the_results": {"notes": ["Within 1.5 eV of the Fermi level the density of states, per eV and atom and averaged over about 0.1 eV, is highest (1.64) at −1.35 eV. Within 1.5 eV of the Fermi level it is lowest (0.27) at +0.45 eV."]}, "run_times": {"this_property": ["Our DFT code, r²SCAN single point with density of states, 2 runs (10 atoms, 363 k-points, 1,600-point k-mesh for the density of states): 17 to 18 s each on 16 vCPUs (AMD EPYC).", "Of these, the runs added for the analysis of the shells (methods run: r²SCAN) used 4.5 vCPU-minutes.", "Of these, the runs added for the analysis of the Fermi level (methods run: r²SCAN) used 4.8 vCPU-minutes.", "A calculation may also rest on runs that weren't added for it."]}}